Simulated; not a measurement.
{"formula": "HfPtSi", "space_group": "Pnma", "property": "Seebeck coefficient against doping and temperature", "of": {"carriers": "holes"}, "method": {"name": "Boltzmann equation at a constant relaxation time, on r²SCAN's bands with spin–orbit coupling", "program": "The DFT code and BoltzTraP2 26.3.1", "known_error": "In our tests on six undoped semimetals at 300 K, it had the wrong sign in four, and missed the measured coefficients by 9 to 177 μV/K. In later tests with the DFT code on ScAs and WSi₂, whose bands overlap by over 1 eV, it had the right signs, and missed their small coefficients by up to 7 μV/K. Our only test on a doped crystal whose bands overlap by over 0.1 eV in r²SCAN was Cu₃SbSe₄, which is really a semiconductor, and there it missed measured coefficients by up to 340 μV/K."}, "notes": ["BoltzTraP2 interpolated the bands from 702 k-points that symmetry leaves distinct, and misses further points near the edges by about 2 meV.", "Each mass is that of one parabolic band with as many holes and the same conductivity or Seebeck coefficient. Those are of the holes alone, and count the undoped crystal's own among them.", "The values without an axis are for grains of all orientations side by side.", "While one sign of carrier conducts, the coefficient depends on how the relaxation time changes with energy, and not on its length. The second set of values has scattering in proportion to the density of states, which in doped crystals missed measurements by more, nearly always falling short, and sometimes had the wrong sign. Among undoped semimetals it had the measured sign in CoSi, NbP, NbAs, TaAs and ScAs, but on r²SCAN's bands not in Fe₂VAl.", "Doping only moves the Fermi level in the static crystal's bands, which is crude at 10²¹ per cm³. Phonon drag and polarons are left out, and whether the crystal can be so doped or so heated isn't calculated."], "caution": "Some of these results are doubtful; see the notes after them.", "structure": {"cell": {"a": 6.565, "b": 3.887, "c": 7.524}, "sites": [["Hf", "4c", 0.0251, 0.25, 0.177], ["Pt", "4c", 0.145, 0.25, 0.5656], ["Si", "4c", 0.2611, 0.25, 0.8776]], "relaxed_in": "r²SCAN", "starting_structure": "a measured one from the Crystallography Open Database"}, "values": {"net_doping_per_cm3": [1e+18, 1e+19, 1e+20, 1e+21], "seebeck_coefficient_microvolt_per_K": {"300 K": [-5, -3, 20, 55], "600 K": [-8, -6, 10, 68], "900 K": [-19, -18, -7, 58]}, "seebeck_coefficient_with_scattering_by_density_of_states_microvolt_per_K": {"300 K": [-34, -35, -42, -1], "600 K": [-46, -46, -50, -37], "900 K": [-45, -45, -48, -51]}, "seebeck_coefficient_by_axis_microvolt_per_K": {"a": {"300 K": [34, 36, 53, 53], "600 K": [56, 57, 70, 77], "900 K": [39, 40, 50, 80]}, "b": {"300 K": [-23, -22, -11, 55], "600 K": [-32, -31, -19, 62], "900 K": [-33, -32, -24, 51]}, "c": {"300 K": [-12, -7, 41, 56], "600 K": [-24, -22, 2, 66], "900 K": [-43, -42, -30, 41]}}, "conductivity_over_relaxation_time_1e18_per_ohm_m_s": {"300 K": [17, 17, 17, 38], "600 K": [23, 23, 23, 35], "900 K": [30, 30, 30, 36]}, "conductivity_over_relaxation_time_by_axis_1e18_per_ohm_m_s": {"a": {"300 K": [14, 14, 16, 42], "600 K": [17, 17, 18, 37], "900 K": [21, 22, 22, 34]}, "b": {"300 K": [26, 26, 24, 36], "600 K": [33, 33, 32, 38], "900 K": [42, 42, 41, 43]}, "c": {"300 K": [11, 11, 11, 37], "600 K": [19, 19, 18, 30], "900 K": [26, 26, 26, 29]}}, "undoped_seebeck_coefficient_microvolt_per_K": {"300 K": -5, "600 K": -8, "900 K": -19}, "undoped_seebeck_coefficient_with_scattering_by_density_of_states_microvolt_per_K": {"300 K": -34, "600 K": -46, "900 K": -45}, "undoped_seebeck_coefficient_by_axis_microvolt_per_K": {"a": {"300 K": 34, "600 K": 55, "900 K": 38}, "b": {"300 K": -23, "600 K": -32, "900 K": -33}, "c": {"300 K": -12, "600 K": -25, "900 K": -43}}, "undoped_conductivity_over_relaxation_time_1e18_per_ohm_m_s": {"300 K": 17, "600 K": 23, "900 K": 30}, "undoped_conductivity_over_relaxation_time_by_axis_1e18_per_ohm_m_s": {"a": {"300 K": 14, "600 K": 17, "900 K": 21}, "b": {"300 K": 26, "600 K": 33, "900 K": 42}, "c": {"300 K": 11, "600 K": 19, "900 K": 26}}, "undoped_carriers_of_each_sign_per_cm3": {"300 K": 1.1e+20, "600 K": 1.9e+20, "900 K": 3.2e+20}, "fermi_level_below_the_valence_band_top_eV": {"300 K": [0.14, 0.14, 0.17, 0.27], "600 K": [0.12, 0.12, 0.14, 0.25], "900 K": [0.1, 0.1, 0.12, 0.23]}, "conductivity_mass_in_electron_masses": {"300 K": [0.43, 0.44, 0.5, 0.76], "600 K": [0.62, 0.62, 0.65, 0.91], "900 K": [0.86, 0.86, 0.88, 1.1]}, "seebeck_mass_in_electron_masses": {"300 K": [0.83, 0.86, 1.2, 2.1], "600 K": [1.3, 1.3, 1.5, 1.8], "900 K": [1.6, 1.6, 1.6, 1.7]}, "highest_power_factor_over_relaxation_time_1e10_W_per_m_K2_s": {"300 K": 13, "600 K": 16, "900 K": 12}, "doping_at_that_power_factor_per_cm3": {"300 K": 7e+20, "600 K": 1e+21, "900 K": 1e+21}, "seebeck_coefficient_at_that_power_factor_microvolt_per_K": {"300 K": 64, "600 K": 68, "900 K": 58}, "overlap_of_these_bands_eV": 0.27}, "ground_state": {"method": "r²SCAN", "program": "dft", "energy_above_hull_meV_per_atom": 0, "magnetic_order": "none"}, "notes_on_the_results": {"notes": ["The undoped crystal's own electrons and holes change the coefficient by 10 μV/K or more up to 10²⁰ per cm³ at 300 K, up to 10²¹ at 600 K and up to 10²¹ at 900 K, and the second set's often at heavier doping and lower temperature too. Those values, of which some even have their sign reversed, hang on the overlap, and on giving electrons and holes the same relaxation time. HSE06 gives these bands no gap.", "The bands have an overlap of 0.27 eV, against an overlap of 0.33 eV without spin–orbit coupling. A narrow gap or an overlap can change much with the method, and these results with it.", "Within 0.3 eV of their top, the valence bands have maxima at a point near k = (0.42, 0, 0) (2 valleys), at a point near k = (0, 0, 0.33) (2 valleys, 0.15 eV lower) and at a point near k = (0.32, 0.14, 0.31) (8 valleys, 0.20 eV lower). Here k is in the reciprocal axes of the conventional cell. Valleys with a barrier of under 15 meV between them count as one.", "If the real crystal has a gap, even HSE06 may leave it too narrow or closed, since the structure was relaxed without one, which can move the bonds that set it.", "The undoped values hang on the overlap, and the coefficient above all on the assumption that electrons and holes have the same relaxation time.", "The highest power factor is sought among the dopings of 10¹⁷ to 10²¹ per cm³ that give the coefficient the carriers' own sign, and leave the Fermi level within 0.5 eV of the overlap. At 600 and 900 K it is still rising at one of those limits. At 300, 600 and 900 K its coefficient is under 100 μV/K in size, so the carriers' own conduction of heat would leave a poor thermoelectric."]}, "run_times": {"this_property": ["r²SCAN+SOC single point with band energies, 6 runs (12 atoms, 280 k-points): from 47 s (bands at 52 k-points) to 97 s (bands at 129 k-points) on 16 vCPUs (AMD EPYC), summing to 6.8 min.", "BoltzTraP2, band interpolation and Boltzmann transport (12 atoms, 10 bands, 702 irreducible k-points): 26 s on 4 vCPUs (AMD EPYC).", "BoltzTraP2, band interpolation and search for valleys (12 atoms, 10 bands, 702 irreducible k-points): 21 s on 4 vCPUs (AMD EPYC).", "Together these used 1.9 vCPU-hours."]}}